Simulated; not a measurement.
{"material": "amorphous Si₅₁Sr₃₄Al₁₅ oxide", "family": "silicate glasses and oxynitrides", "design": {"base": "Si", "second": "Sr", "second_percent": 34, "third": "Al", "third_percent": 15, "fourth": null, "fourth_percent": 0, "nitrogen": 0}, "nominal_atomic_percent": {"Al": 5.8, "O": 61.32, "Si": 19.73, "Sr": 13.15}, "method": "One cell of this glass, which learned potentials quenched from the melt and DFT then relaxed. One cell's values scatter about the glass's. Springs kept the hot anions from pairing. So fast a quench leaves more disorder than a real glass has, and the composition may really crystallise or unmix. VASP then calculated the cells in r²SCAN+rVV10 at one k-point, without spin. A cell counts as relaxed if no force is over 0.15 eV/Å. A learned potential proposes how the ions follow a strain or a field, and directions in which it slides are pinned. That can leave one cell's modulus a fifth too high. The moduli are Voigt's averages, an upper bound. Neighbours are counted within 1.32 times the cation's usual distance to its three nearest anions, and their means are over the cations. The mean bond length averages each kind of bond's median. The formation energy is from the elements' crystals and molecules, whose runs had their own cutoff and k-meshes, with no correction. The electrons' responses are plain r²SCAN's. The spectrum is of independent electrons on a finer mesh, with the empty bands raised by HSE06's shift. Tauc's line is fitted where α is 30,000 to 200,000 per cm, and no gap is given where it ends well below the cells' lowest transitions. The index is at 633 nm, from ε∞ in a finite field, with that spectrum's dispersion.", "check_against_measurements": {"summary": "Against measurements on dense films and bulk glasses of oxides and oxynitrides, this method's mean error, and its root-mean-square error in a change, were: density 1% low and 5% (45 cases); Young's modulus 18% low and 21% (29 cases); index 1% high and 3% (34 cases); dielectric constant κ 3% low and 37% (76 cases); Tauc gap 13% low and 23% (31 cases, and 1 with no value). Over amorphous materials of all sorts, they were 1% high and 2% for 50 bond lengths, and 1% high and 13% for 53 coordination numbers. No formation energy or thermal conductivity was compared.", "properties": {"density": {"bar": "met", "least_change_taken_as_resolved": "12%"}, "Young's modulus": {"bar": "missed, with an error in a change of 21% (23% among films), against a bar of 11% and 64% for predicting no change", "least_change_taken_as_resolved": "26%"}, "refractive index": {"bar": "missed, with an error in a change of 4.1% among films, against a bar of 3.5% and 19% for predicting no change", "least_change_taken_as_resolved": "7%"}, "dielectric constant κ": {"bar": "missed, with an error in a change of 37% (45% among films), against a bar of 15% and 90% for predicting no change", "least_change_taken_as_resolved": "57%"}, "Tauc gap": {"bar": "missed, with an error in a change of 23%, against a bar of 9% and 39% for predicting no change", "least_change_taken_as_resolved": "26%"}, "mean bond length": {"bar": "missed, with an error in a change of 2.7% among films, against a bar of 2% and 22% for predicting no change", "least_change_taken_as_resolved": "4%"}, "mean coordination number": {"bar": "missed, with an error in a change of 13% (15% among films), against a bar of 10% and 69% for predicting no change", "least_change_taken_as_resolved": "17%"}}}, "atoms_in_the_cell": {"Al": 6, "O": 62, "Si": 20, "Sr": 13}, "density_g_per_cm3": 3.267, "youngs_modulus_gpa": 68.109, "mean_coordination": 5.0, "mean_bond_length_angstrom": 2.128, "formation_energy_ev_per_atom": -3.182, "static_dielectric_constant": 8.208, "refractive_index": 1.604, "tauc_gap_ev": 6.12, "bulk_modulus_gpa": 50.342, "shear_modulus_gpa": 26.72, "electronic_dielectric_constant": 2.536, "hse06_gap_between_levels_at_gamma_ev": 5.557, "failures": [], "structure_from_the_learned_potential": {"cubic_cell_side_angstrom": 11.348, "positions_angstrom": {"Al": [[6.364, 9.581, 1.827], [9.262, 7.64, 11.032], [5.068, 0.935, 9.926], [2.621, 8.951, 4.566], [4.724, 9.215, 8.811], [9.629, 1.161, 1.539]], "O": [[4.653, 4.092, 10.748], [7.541, 4.307, 9.321], [7.504, 3.04, 7.047], [4.594, 10.875, 9.097], [2.121, 8.303, 3.001], [10.565, 2.346, 7.704], [6.025, 10.751, 3.09], [2.561, 4.104, 9.055], [1.049, 0.456, 8.369], [10.151, 4.624, 2.27], [8.281, 6.689, 7.053], [8.485, 10.431, 4.527], [10.666, 5.117, 4.906], [6.562, 2.175, 4.203], [4.265, 9.506, 4.432], [1.493, 6.261, 9.899], [0.407, 9.318, 6.897], [8.237, 2.08, 2.101], [4.501, 2.205, 2.501], [2.372, 9.075, 11.272], [9.503, 8.595, 2.723], [6.61, 4.162, 2.455], [8.293, 7.322, 9.628], [4.991, 9.456, 0.802], [8.583, 6.274, 3.605], [11.026, 0.4, 6.015], [3.34, 5.883, 3.304], [6.436, 1.928, 9.388], [8.617, 3.685, 4.191], [3.733, 1.953, 9.308], [0.462, 4.434, 0.199], [1.919, 10.461, 5.125], [3.9, 7.214, 1.167], [10.994, 9.561, 4.426], [4.488, 8.0, 10.036], [8.334, 7.0, 0.998], [10.546, 7.277, 8.33], [8.82, 9.213, 7.779], [7.062, 11.044, 7.052], [1.275, 3.727, 2.716], [5.113, 0.971, 0.327], [3.502, 11.2, 2.381], [3.577, 8.934, 7.502], [0.888, 5.276, 7.345], [2.611, 1.787, 0.705], [4.43, 0.788, 4.707], [3.22, 6.354, 7.9], [10.892, 7.088, 0.001], [4.283, 3.531, 4.768], [5.182, 3.902, 8.183], [1.562, 6.375, 1.349], [10.927, 2.277, 1.208], [7.751, 10.053, 0.936], [9.314, 0.591, 11.272], [6.863, 8.142, 2.893], [7.678, 10.614, 9.696], [2.43, 7.552, 5.621], [1.645, 2.113, 6.433], [9.805, 9.365, 10.869], [10.19, 11.129, 2.5], [6.315, 8.847, 8.177], [5.048, 7.075, 6.186]], "Si": [[4.919, 2.251, 4.103], [3.881, 1.116, 1.377], [0.398, 10.324, 5.688], [0.058, 3.73, 1.712], [8.992, 7.612, 8.165], [0.405, 1.409, 7.187], [9.649, 10.018, 3.57], [7.496, 3.042, 3.17], [8.301, 7.476, 2.512], [4.076, 3.537, 9.36], [7.458, 10.027, 8.204], [0.743, 6.046, 11.33], [3.601, 7.473, 6.759], [9.58, 4.954, 3.763], [2.766, 6.975, 2.302], [1.952, 5.513, 8.492], [6.73, 3.218, 8.414], [3.888, 8.51, 0.124], [8.614, 10.513, 11.023], [4.53, 10.88, 3.617]], "Sr": [[8.516, 1.197, 5.936], [9.561, 4.499, 7.563], [0.711, 9.095, 9.163], [3.321, 0.427, 7.086], [5.566, 5.596, 4.288], [3.338, 4.143, 1.469], [11.226, 7.184, 6.006], [0.489, 9.318, 1.444], [6.928, 3.26, 0.14], [6.648, 9.087, 5.431], [1.797, 4.099, 5.093], [6.145, 6.335, 8.739], [1.092, 2.071, 10.243]]}}, "structure_relaxed_by_dft": {"cubic_cell_side_angstrom": 11.321, "positions_angstrom": {"Al": [[6.32, 9.524, 1.854], [9.17, 7.584, 10.978], [5.074, 0.936, 9.913], [2.666, 8.952, 4.552], [4.695, 9.201, 8.786], [9.627, 1.139, 1.528]], "O": [[4.683, 4.089, 10.714], [7.524, 4.32, 9.263], [7.465, 3.058, 6.978], [4.562, 10.851, 9.104], [2.208, 8.34, 2.975], [10.455, 2.338, 7.589], [6.052, 10.74, 3.088], [2.558, 4.108, 9.053], [0.96, 0.461, 8.361], [10.183, 4.605, 2.26], [8.253, 6.776, 6.943], [8.5, 10.344, 4.572], [10.667, 5.117, 4.899], [6.581, 2.165, 4.198], [4.317, 9.491, 4.467], [1.503, 6.254, 9.932], [0.422, 9.324, 6.849], [8.241, 2.065, 2.082], [4.528, 2.216, 2.512], [2.322, 9.038, 11.229], [9.462, 8.532, 2.721], [6.624, 4.157, 2.449], [8.22, 7.302, 9.554], [4.914, 9.333, 0.889], [8.559, 6.216, 3.581], [11.02, 0.412, 5.936], [3.315, 5.868, 3.297], [6.422, 1.938, 9.342], [8.65, 3.644, 4.176], [3.729, 1.951, 9.295], [0.57, 4.397, 0.246], [1.961, 10.464, 5.099], [3.791, 7.073, 1.067], [11.025, 9.521, 4.36], [4.476, 7.98, 10.001], [8.238, 6.965, 0.982], [10.505, 7.315, 8.301], [8.797, 9.266, 7.794], [7.003, 11.06, 7.038], [1.329, 3.698, 2.754], [5.146, 0.957, 0.341], [3.53, 11.187, 2.411], [3.576, 8.928, 7.459], [0.845, 5.272, 7.381], [2.655, 1.801, 0.714], [4.449, 0.807, 4.726], [3.187, 6.358, 7.896], [10.757, 6.957, 11.288], [4.316, 3.554, 4.779], [5.157, 3.903, 8.134], [1.401, 6.481, 1.43], [10.94, 2.244, 1.222], [7.694, 9.979, 0.937], [9.286, 0.564, 11.245], [6.82, 8.088, 2.923], [7.597, 10.612, 9.705], [2.44, 7.536, 5.585], [1.646, 2.126, 6.46], [9.736, 9.303, 10.834], [10.138, 11.069, 2.481], [6.288, 8.846, 8.149], [5.044, 7.028, 6.198]], "Si": [[4.939, 2.264, 4.113], [3.916, 1.113, 1.397], [0.429, 10.314, 5.623], [0.12, 3.686, 1.738], [8.951, 7.646, 8.114], [0.367, 1.416, 7.147], [9.634, 9.959, 3.564], [7.508, 3.026, 3.159], [8.252, 7.425, 2.505], [4.075, 3.538, 9.333], [7.407, 10.053, 8.198], [0.714, 6.025, 0.015], [3.59, 7.456, 6.744], [9.59, 4.929, 3.747], [2.73, 6.957, 2.295], [1.929, 5.518, 8.513], [6.711, 3.225, 8.36], [3.829, 8.44, 0.11], [8.561, 10.466, 11.011], [4.566, 10.867, 3.643]], "Sr": [[8.503, 1.189, 5.915], [9.506, 4.514, 7.437], [0.575, 9.238, 9.13], [3.315, 0.428, 7.069], [5.572, 5.618, 4.253], [3.382, 4.138, 1.463], [11.236, 7.18, 6.002], [0.445, 9.146, 1.461], [6.956, 3.266, 0.119], [6.68, 9.007, 5.471], [1.835, 4.108, 5.11], [6.099, 6.33, 8.689], [1.167, 2.071, 10.218]]}}, "run_times": ["melt and quench on the learned potential PET-MAD-S 1.6 (with VASP's single points, to correct its pressure), 6 runs (101 to 103 atoms): 5,427 to 7,263 s each on 4 vCPUs (AMD EPYC).", "r²SCAN+rVV10 relaxation in VASP, 6 runs (101 to 103 atoms): 361 to 793 s each on 16 vCPUs (AMD EPYC).", "r²SCAN response to a field in VASP, 4 runs (101 to 103 atoms): 675 to 1,826 s each on 16 vCPUs (AMD EPYC, Intel Xeon).", "r²SCAN+rVV10 force constants in VASP, 4 runs (101 to 103 atoms): 466 to 748 s each on 16 vCPUs (AMD EPYC, Intel Xeon).", "r²SCAN+rVV10 elastic constants in VASP, 5 runs (101 to 103 atoms): 977 to 1,746 s each on 16 vCPUs (AMD EPYC).", "HSE06 levels in VASP, 4 runs (101 to 103 atoms): 162 to 262 s each on 16 vCPUs (AMD EPYC, Intel Xeon).", "r²SCAN optical spectrum in VASP, 4 runs (101 to 103 atoms): 490 to 903 s each on 16 vCPUs (AMD EPYC, Intel Xeon).", "r²SCAN response to a field in VASP (again, by damped steps, as the Born charges had missed their sum rule) (103 atoms): 2,113 s on 16 vCPUs (Intel Xeon).", "r²SCAN+rVV10 elastic constants in VASP, with no result: 1,104 s on 16 vCPUs (AMD EPYC)."]}